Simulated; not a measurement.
{"formula": "Bi2Se3", "space_group": "R-3m", "property": "a dopant's or impurity's charge states, levels and formation energy", "of": {"defect": "Ge on Bi's site"}, "series": ["Guests on Bi's site in Bi2Se3 (R-3m)", "Ge on Bi's site in different crystals"], "results": {"r²SCAN+rVV10": {"method": {"name": "r²SCAN+rVV10 supercell at one k-point, searched from several starting structures in PBEsol, corrected for its size, and set against HSE06's band edges, with the energies of the states that are stable or nearly so from a larger supercell of 95 atoms at four k-points", "program": "VASP 6.6.1 for the supercells and the alignment of the band edges, and our DFT code for the host's permittivities, gap in HSE06 and competing phases, with our own scripts for the search, the relaxations and the size correction", "known_error": "As it's run here, 23 levels of single acceptors were 0.20 eV from measured ones on average, or 48% of their mean depth, and mostly too deep. It gave no value for 1 more, which may be the harder ones. For impurities of all sorts it missed our pass mark in Ge, since it lacked over a fifth of the levels and it often mistook the change from one guest to another: 29 levels were 24% of the gap off on average, and mostly too high. The tests of the method as it's run here weren't blind: the calculation, and our rules for which values count, were refined after results on those cases had been seen, though nothing was fitted to them. With earlier builds and no larger supercell, a blind test missed our pass mark on 15 acceptors, whose depths were 0.20 eV from measured ones on average (75% of the mean depth), and mostly too large. Formation energies were checked only for 8 interstitial 3d metals in Si, and were 0.43 eV (16%) from measured ones on average, and mostly too low.", "formation_energies": "They are VASP's, all raised by 0.01 eV, which is our DFT code's difference from it on single points at a charge of −1, each with its own elements. That is because VASP's PAW files here are lighter."}, "values": {"host_band_gap_in_HSE06_eV": 0.81, "stable_charges": [1, -1], "transition_levels": [{"charges": "+1/-1", "above_valence_band_eV": 0.24, "below_conduction_band_eV": 0.57}], "formation_energy_with_fermi_level_at_valence_band_top_eV": {"+1": 0.42, "0": 0.84, "-1": 0.9}, "formation_energy_with_fermi_level_in_mid_gap_eV": 0.49, "growth_for_these_energies": {"favours_the_defect": "most", "chemical_potentials_from_elements_at_0_K_eV": {"Ge": -0.07, "Bi": -0.47}, "in_equilibrium_with": ["solid GeSe from Alexandria", "solid GeSe₂ from the Materials Project"]}}, "bader_charges": {"method": "Bader's partition of r²SCAN+rVV10's density in our DFT code, on VASP's structures and spins, in units of e. They are usually much smaller than formal charges.", "by_the_cell's_charge": {"+1": {"guest": 1.0, "atom_that_it_replaces": 1.11, "nearest_neighbours": [{"element": "Se", "count": 4, "mean_charge": -0.62, "in_the_perfect_crystal": -0.72}]}, "−1": {"guest": 0.7, "atom_that_it_replaces": 1.11, "nearest_neighbours": [{"element": "Se", "count": 6, "mean_charge": -0.77, "in_the_perfect_crystal": -0.78}]}}}, "second_code": {"method": "Our DFT code repeated the stable states in r²SCAN+rVV10 as single points on VASP's structures and spins, with its own PAW files and its own energies of the elements. It then searched each for a lower electronic state, with the spin free and the atoms held. The structures, the band edges, any change in a larger supercell and any hydrogen-like estimate are taken from the first calculation, so those aren't checked.", "levels_above_valence_band": {"(+1/−1)": {"VASP_eV": 0.24, "difference_as_percent_of_the_gap": 2.2}}, "formation_energy_from_the_elements_in_mid_gap": {"VASP_eV": 0.89, "dft_eV": 0.9, "difference_as_percent": 1.2}, "search_by_charge": {"+1": "It found no state more than 0.05 eV lower.", "−1": "It found no state more than 0.05 eV lower."}}}, "HSE06": {"method": {"name": "HSE06 supercell at one k-point, with the atoms relaxed from where r²SCAN+rVV10 left them after a search in PBEsol, and corrected for its size, with r²SCAN+rVV10's changes of energy in a larger supercell of 95 atoms at four k-points", "program": "Our DFT code, after the semilocal runs in VASP 6.6.1, with our own scripts for the search, the relaxations and the size correction", "known_error": "As it's run here, 22 levels of single acceptors were 0.12 eV from measured ones on average, or 29% of their mean depth. It gave no value for 2 more, which may be the harder ones. For impurities of all sorts it missed our pass mark in Ge, since it lacked over a fifth of the levels and it often mistook the change from one guest to another: 30 levels were 24% of the gap off on average, and mostly too high. The tests of the method as it's run here weren't blind: the calculation, and our rules for which values count, were refined after results on those cases had been seen, though nothing was fitted to them."}, "values": {"host_band_gap_eV": 0.84, "stable_charges": [1, -1], "transition_levels": [{"charges": "+1/-1", "above_valence_band_eV": 0.37, "below_conduction_band_eV": 0.47}]}}, "DD-RSH-CAM": {"method": {"name": "DD-RSH-CAM supercell at one k-point, with the atoms relaxed from where r²SCAN+rVV10 left them after a search in PBEsol, and corrected for its size, with r²SCAN+rVV10's changes of energy in a larger supercell of 95 atoms at four k-points", "program": "Our DFT code, after the semilocal runs in VASP 6.6.1, with our own scripts for the search, the relaxations and the size correction", "known_error": "As it's run here, 20 levels of single acceptors were 0.53 eV from measured ones on average, or 122% of their mean depth, and mostly too deep. We count that as a miss. It gave no value for 4 more, which may be the harder ones. For impurities of all sorts it missed our pass mark in Ge, since it lacked over a fifth of the levels and it often mistook the change from one guest to another: 30 levels were 23% of the gap off on average, and mostly too high. The tests of the method as it's run here weren't blind: the calculation, and our rules for which values count, were refined after results on those cases had been seen, though nothing was fitted to them."}, "values": {"host_band_gap_eV": 0.75, "stable_charges": [1, -1], "further_charges_may_be_stable": true, "transition_levels": [{"charges": "+1/-1", "below_conduction_band_eV": 0.46}]}}}, "formation_energy_from_the_elements_in_mid_gap": {"about": "The guest comes from its element at 0 K, and any atom that it replaces returns to its own, so no compound limits their chemical potentials. The Fermi level is in the middle of HSE06's gap, and each method has its own lowest charge there. The elements have r²SCAN's structures and magnetic orders in each method, but for weak moments and moves worth under 0.05 eV, and any change that r²SCAN found in a larger supercell is added in each. Unless it's noted otherwise, the r²SCAN and rev-vdW-DF2 values are VASP's, shifted by our DFT code's difference from it on single points in r²SCAN. The HSE06 value comes from the same code and supercells as its levels, with no dispersion forces. The rev-vdW-DF2 value comes from single points in VASP on r²SCAN's structures and spins, at each charge within 0.5 eV of the lowest in r²SCAN. HSE06's and rev-vdW-DF2's formation energies haven't been checked against measurements.", "r²SCAN+rVV10": {"program": "VASP, shifted towards our DFT code", "charge": -1, "energy_eV": 0.9}, "HSE06": {"program": "our DFT code", "charge": -1, "energy_eV": 0.8, "by_charge_with_fermi_level_at_valence_band_top_eV": {"+1": 0.48, "−1": 1.22}}, "rev-vdW-DF2": {"program": "VASP, shifted towards our DFT code", "charge": -1, "energy_eV": 0.56}, "agreement": {"on_the_sign": "they agree", "spread_eV": 0.34, "spread_as_percent_of_the_mean_size": 45}}, "explaining_quantities": {"about": "These are for the first supercell, and the charges that came out stable, except those whose energy is only an estimate. Each functional relaxes from the last one's structure, and stops once it's predicted to gain under 8 meV more (16 in r²SCAN, after its first step), so distances may be a few hundredths of an Å off its own minimum, or still the last one's. One k-point can split bonds that should be equal, by as much as 6% for a soft centre in a narrow gap, and so a splitting of that size doesn't show a real distortion. A guest's move off its site may be false too. Orbitals are Kohn–Sham ones at the supercell's one k-point, which misses the band edges, and count from that functional's own valence-band top with no correction for the cell's charge, so they aren't transition levels. The nearest atoms needn't all be bonded.", "host_band_edges_on_r²SCAN+rVV10's_structure_with_the_mean_potentials_aligned": {"r²SCAN+rVV10": {"valence_band_top_eV": 0.0, "conduction_band_bottom_eV": 0.59}, "HSE06": {"valence_band_top_eV": -0.17, "conduction_band_bottom_eV": 0.64}}, "host_static_permittivity_in_r²SCAN_principal_values": [14.5, 81.7, 81.7], "r²SCAN+rVV10": {"moments_and_shares": "within VASP's atomic spheres", "nearest_atoms_of_the_replaced_atom_Å": {"Se": [2.84, 2.85, 2.86, 3.07, 3.07, 3.07]}, "by_charge": {"+1": {"nearest_atoms_Å": {"Se": [2.4, 2.4, 2.41, 2.46, 3.72, 3.74]}, "guest_off_its_site_Å": 0.7, "largest_move_of_a_host_atom_Å": 0.74, "the_cell's_moment_μB": 0, "highest_filled_orbital": {"percent_on_the_guest": 0}, "lowest_empty_orbital": {"eV": 0.88, "percent_on_the_guest": 19}}, "-1": {"nearest_atoms_Å": {"Se": [2.68, 2.69, 2.69, 3.09, 3.09, 3.1]}, "guest_off_its_site_Å": 0.02, "largest_move_of_a_host_atom_Å": 0.17, "the_cell's_moment_μB": 0, "highest_filled_orbital": {"eV": -0.12}, "lowest_empty_orbital": {"eV": 1.12, "percent_on_the_guest": 1}}}}, "HSE06": {"moments_and_shares": "Hirshfeld's and Voronoi's, in our DFT code", "nearest_atoms_of_the_replaced_atom_Å": {"Se": [2.84, 2.84, 2.85, 3.06, 3.06, 3.07]}, "by_charge": {"+1": {"nearest_atoms_Å": {"Se": [2.39, 2.39, 2.4, 2.42, 3.75, 3.75]}, "guest_off_its_site_Å": 0.7, "largest_move_of_a_host_atom_Å": 0.76, "the_cell's_moment_μB": 0, "highest_filled_orbital": {"percent_on_the_guest": 0}, "lowest_empty_orbital": {"eV": 1.34, "percent_on_the_guest": 4}}, "-1": {"nearest_atoms_Å": {"Se": [2.67, 2.67, 2.68, 3.09, 3.1, 3.11]}, "guest_off_its_site_Å": 0.01, "largest_move_of_a_host_atom_Å": 0.17, "the_cell's_moment_μB": 0, "highest_filled_orbital": {"eV": -0.12, "percent_on_the_guest": 14}, "lowest_empty_orbital": {"eV": 1.37, "percent_on_the_guest": 2}}}}, "DD-RSH-CAM": {"moments_and_shares": "Hirshfeld's and Voronoi's, in our DFT code", "nearest_atoms_of_the_replaced_atom_Å": {"Se": [2.84, 2.84, 2.85, 3.07, 3.07, 3.07]}, "by_charge": {"+1": {"nearest_atoms_Å": {"Se": [2.39, 2.39, 2.4, 2.44, 3.73, 3.74]}, "guest_off_its_site_Å": 0.69, "largest_move_of_a_host_atom_Å": 0.75, "the_cell's_moment_μB": 0, "highest_filled_orbital": {"eV": -0.35, "percent_on_the_guest": 0}, "lowest_empty_orbital": {"eV": 1.21, "percent_on_the_guest": 6}}, "-1": {"nearest_atoms_Å": {"Se": [2.67, 2.67, 2.68, 3.09, 3.1, 3.11]}, "guest_off_its_site_Å": 0.01, "largest_move_of_a_host_atom_Å": 0.17, "the_cell's_moment_μB": 0, "highest_filled_orbital": {"eV": -0.13}, "lowest_empty_orbital": {"eV": 1.28, "percent_on_the_guest": 2}}}}}, "structure": {"host": {"relaxed_in": "r²SCAN+rVV10", "relaxed_by": "our DFT code", "cell": {"a": 4.145, "c": 29.28}, "sites": [["Bi", "6c", 0, 0, 0.3994], ["Se", "3a", 0, 0, 0], ["Se", "6c", 0, 0, 0.2143]], "starting_structure": "a measured one from the Crystallography Open Database"}, "defect_in_r²SCAN+rVV10": {"supercell_vectors_Å": [[-10.362, 3.589, 0.0], [-4.145, -4.786, -9.76], [-6.217, -5.982, 9.76]], "the_16_nearest_atoms_from_the_guest_by_charge_Å": {"+1": [["Se", 1.67, -1.34, 1.09], ["Se", -2.0, -1.15, 0.67], ["Se", -0.31, 2.12, 1.09], ["Se", 1.18, 0.68, -2.05], ["Se", -2.5, 1.02, -2.57], ["Se", -0.36, -2.72, -2.55], ["Bi", 3.79, -0.18, -0.51], ["Bi", 1.75, 3.39, -0.51], ["Bi", -2.47, 3.35, -0.6], ["Bi", 1.69, -3.85, -0.59], ["Se", 1.67, 0.95, 3.83], ["Bi", -2.33, -3.81, -0.64], ["Se", 3.8, 2.21, 1.04], ["Bi", -4.5, -0.15, -0.65], ["Se", -2.47, 0.96, 3.81], ["Se", -0.45, -2.69, 3.83]], "-1": [["Se", -1.95, -1.11, 1.48], ["Se", 1.95, -1.11, 1.48], ["Se", 0.0, 2.26, 1.47], ["Se", -0.01, -2.39, -1.95], ["Se", 2.07, 1.2, -1.96], ["Se", -2.08, 1.21, -1.96], ["Bi", -2.04, -3.52, -0.01], ["Bi", 2.04, 3.54, -0.02], ["Bi", 2.06, -3.53, 0.0], ["Bi", 4.09, 0.0, -0.01], ["Bi", -4.09, 0.0, 0.0], ["Bi", -2.06, 3.53, -0.01], ["Bi", -2.08, -1.19, -3.86], ["Bi", 2.07, -1.18, -3.86], ["Bi", -0.01, 2.4, -3.86], ["Se", -0.01, -2.39, 4.34]]}}}, "notes": {"on all the methods": ["Charges from +1 to −1 were calculated, in a supercell of 50 atoms whose images lie 11.0 Å apart. There, at one mean-value k-point, away from Γ, VASP relaxed 39 defect structures with PBEsol, and then, with r²SCAN+rVV10, the best at each charge that the defect held. A relaxation stops, often at its first step in the second functional, once it is predicted to gain under 4 meV more in the first or 8 meV in the second (16 after its first step), and that gain is counted. One that runs out of steps may have up to 50 meV left. The size correction (after Kumagai and Oba) uses a static permittivity of 15 to 82 by axis. Of the structures in PBEsol, 20 began from random distortions, at charges of +1, 0 and −1. Where PBEsol left other forms near the best there, the lowest few were relaxed in r²SCAN+rVV10 too. Last, three in PBEsol began from the best structure of a nearby charge. That stage found no clearly lower state that is counted.", "Only the nearest neighbours are listed, so longer bonds may be left out.", "Every value leaves out spin–orbit coupling, which in r²SCAN+rVV10 narrows the host's gap by 0.55 eV (91%).", "The host was relaxed with its symmetry kept. On a coarser k-mesh that both codes took, VASP's gap with the supercell's PAW files differs from our DFT code's in HSE06 by +0.001 eV (+0.1%), and in DD-RSH-CAM by +0.022 eV (+3.0%).", "DD-RSH-CAM's share of exact exchange comes from the electronic permittivity in r²SCAN, and wasn't made self-consistent. Fitted to the screening in the random-phase approximation on r²SCAN's bands, its inverse range is 1.19 Å⁻¹.", "Spin–orbit coupling closes the host's gap in r²SCAN, or nearly does, and may invert its bands, so that gap's change may understate how far the edges move.", "The search can still miss a lower structure. In 91 settled defects of a random sample, twelve further random starting structures at each charge that they held lowered the least energy at some Fermi level by over 0.1 eV in 11, in r²SCAN's first supercell. The median of those falls was 0.4 eV (17% of the gap), and the largest 1.9 eV. Counting unstable charges too, 27 of 424 states fell by over 0.1 eV. This record's values include no such further random structures.", "To scale any error here, 0.1 eV is 12% of this crystal's gap in HSE06. The tests and other runs of ours that the methods' notes cite mostly used earlier builds of the programs."], "on r²SCAN+rVV10": ["Aligned by the mean electrostatic potential, HSE06's valence-band top lies 0.17 eV below r²SCAN+rVV10's, and its conduction-band bottom 0.05 eV above r²SCAN+rVV10's, whose gap is 0.59 eV with the supercell's settings. Unless it is said below, a deep level stays put while those edges move, so its depth changes by that edge's shift.", "With r²SCAN+rVV10, VASP also relaxed the states that are stable or nearly so in a larger supercell, of 95 atoms whose images lie 14.3 Å apart, and corrected them likewise. That changed their energies by +0.13 eV at +1, 0.00 eV at 0 and +0.03 eV at −1. In that cell they and the perfect crystal were last relaxed with four k-points in place of one, which by itself changed their energies by up to 0.08 eV, except that a state with a trapped or a widely spread carrier kept one, and takes that change from a state without it. The results include those changes, while the structures are the first cell's. Any other charge takes the change of the nearest one that was repeated. Counting from the valence-band top, the first cell alone gave (+1/−1) at 0.29 eV.", "The level (+1/−1) takes more than one electron at once (negative U), and there the charge 0 lies 0.19 eV higher.", "At a charge of −1, it has 6 Se at 2.68 to 3.10 Å, where Bi had 6 Se at 2.85 to 3.08 Å. At a charge of +1, it has 4 Se at 2.40 to 2.46 Å, where Bi had 6 Se at 2.85 to 3.08 Å (of which 2 Se are now 3.73 Å away), and lies 0.7 Å off the site, and 2 Se atoms have moved 0.6 to 0.7 Å towards the defect's site.", "The chemical potentials rest on energies at 0 K in r²SCAN+rVV10, by our DFT code, of the elements, the host and any competing phases, each relaxed within its symmetry and searched for lower magnetic states in small cells. Those phases were picked from lists of known and predicted crystals by earlier calculations and learned potentials' estimates, so one may have been missed. Unmeasured cells that seem to be only the host with a little of the guest weren't counted."], "on HSE06": ["Our DFT code then relaxed the perfect cell and three of the defect's structures in HSE06, on the same lattice but without dispersion forces. The perfect cell's atoms moved by up to 0.03 Å, which gained 0.04 eV, and the defect's structures were given the same moves beforehand. The valence-band top and the gap of 0.84 eV are HSE06's by our DFT code for the crystal's own cell, whose atoms were relaxed likewise, but on a k-mesh and with its symmetry kept. That widened the gap by 0.03 eV.", "At each structure's end our DFT code searched for a lower electronic state, with the net spin free. The atoms were held in that search, so it can miss a state that is lower only once they have moved. For the states that count it found none more than 0.03 eV lower.", "With r²SCAN+rVV10, VASP also relaxed the states that are stable or nearly so in a larger supercell, of 95 atoms whose images lie 14.3 Å apart, and corrected them likewise. That changed their energies by +0.13 eV at +1, 0.00 eV at 0 and +0.03 eV at −1. In that cell they and the perfect crystal were last relaxed with four k-points in place of one, which by itself changed their energies by up to 0.08 eV, except that a state with a trapped or a widely spread carrier kept one, and takes that change from a state without it. HSE06 wasn't run in that cell, and its energies at those charges are given the same changes. Any other charge takes the change of the nearest one that was repeated.", "As the Fermi level rises through the gap, the defect's charge goes from +1 to −1. (+1/−1) lies 0.37 eV above the valence-band top and 0.47 eV below the conduction-band bottom. It takes more than one electron at once (negative U), and there the charge 0 lies 0.13 eV higher.", "Counting from the valence-band top, the study from r²SCAN+rVV10's energies, in HSE06's gap of 0.81 eV on r²SCAN's structure, has (+1/−1) at 0.24 eV.", "At a charge of −1, it has 6 Se at 2.67 to 3.11 Å, where Bi had 6 Se at 2.84 to 3.07 Å. At a charge of +1, it has 4 Se at 2.39 to 2.42 Å, where Bi had 6 Se at 2.84 to 3.07 Å (of which 2 Se are now 3.75 Å away), and lies 0.7 Å off the site, and 2 Se atoms have moved 0.6 to 0.8 Å towards the defect's site.", "The defect's own relaxation in HSE06 gained 0.03 eV at +1, 0.02 eV at 0 and 0.01 eV at −1.", "The following capture's numbers are only for information, and aren't settled, since one of its two states isn't counted as stable. At a charge of 0 the defect can capture an electron from the conduction-band bottom, which frees 0.60 eV. The atoms then move, by 2.9 amu^½ Å in mass-weighted distance, and give 0.32 eV to phonons, so the emission peaks at 0.28 eV. Of that relaxation, 0.09 eV is the correction for the cell's size, mostly for the ions' polarisation beyond it. The motion and its forces are only those within the cell. By the forces that set off that motion, the phonons' mean energy is 19 meV, and so the Huang–Rhys factor is 17. That makes the band 0.18 eV wide at half its height in the cold, and 0.31 eV at 300 K. The two states' parabolas cross 0.06 eV up, which is the classical barrier to capture without light. Any error in HSE06's gap passes into these energies. This capture is at the level (0/−1), 0.24 eV above the valence-band top and 0.60 eV below the conduction-band bottom. That isn't among the levels above, since the state at a charge of 0 misses being stable by 0.13 eV where it comes nearest. In that state, with one unpaired electron and 59% of the atoms' spin on one Ge and three Se, it has 6 Se at 2.54 to 3.05 Å, where Bi had 6 Se at 2.84 to 3.07 Å."], "on DD-RSH-CAM": ["Our DFT code then relaxed the perfect cell and three of the defect's structures in DD-RSH-CAM, on the same lattice but without dispersion forces. The perfect cell's atoms moved by up to 0.01 Å, which gained 0.01 eV, and the defect's structures were given the same moves beforehand. The valence-band top and the gap of 0.75 eV are DD-RSH-CAM's by our DFT code for the crystal's own cell, whose atoms were relaxed likewise, but on a k-mesh and with its symmetry kept. That widened the gap by 0.02 eV. DD-RSH-CAM's share of exact exchange falls from 100% at short range to 6% at long range, which is the inverse of the crystal's electronic permittivity, and is half way between at 0.4 Å.", "At each structure's end our DFT code searched for a lower electronic state, with the net spin free. The atoms were held in that search, so it can miss a state that is lower only once they have moved. For the states that count it found none more than 0.03 eV lower.", "With r²SCAN+rVV10, VASP also relaxed the states that are stable or nearly so in a larger supercell, of 95 atoms whose images lie 14.3 Å apart, and corrected them likewise. That changed their energies by +0.13 eV at +1, 0.00 eV at 0 and +0.03 eV at −1. In that cell they and the perfect crystal were last relaxed with four k-points in place of one, which by itself changed their energies by up to 0.08 eV, except that a state with a trapped or a widely spread carrier kept one, and takes that change from a state without it. DD-RSH-CAM wasn't run in that cell, and its energies at those charges are given the same changes. Any other charge takes the change of the nearest one that was repeated.", "As the Fermi level rises through the gap, the defect's charge goes from +1 to −1. (+1/−1) lies 0.28 eV above the valence-band top and 0.46 eV below the conduction-band bottom. It takes more than one electron at once, but there the charge 0 lies 0.08 eV higher, so near that a negative U isn't shown.", "Counting from the valence-band top, the study from r²SCAN+rVV10's energies, in HSE06's gap of 0.8 eV, has (+1/−1) at 0.24 eV. That puts (+1/−1) 0.57 eV below HSE06's conduction-band bottom.", "At a charge of −1, it has 6 Se at 2.67 to 3.11 Å, where Bi had 6 Se at 2.85 to 3.08 Å. At a charge of +1, it has 4 Se at 2.39 to 2.44 Å, where Bi had 6 Se at 2.85 to 3.08 Å (of which 2 Se are now 3.74 Å away), and lies 0.7 Å off the site, and 2 Se atoms have moved 0.6 to 0.7 Å towards the defect's site.", "The defect's own relaxation in DD-RSH-CAM gained 0.02 eV at +1, 0.01 eV at 0 and 0.01 eV at −1.", "The following capture's numbers are only for information, and aren't settled, since one of its two states isn't counted as stable. At a charge of 0 the defect can capture an electron from the conduction-band bottom, which frees 0.55 eV. The atoms then move, by 2.8 amu^½ Å in mass-weighted distance, and give 0.29 eV to phonons, so the emission peaks at 0.26 eV. Of that relaxation, 0.09 eV is the correction for the cell's size, mostly for the ions' polarisation beyond it. The motion and its forces are only those within the cell. By the forces that set off that motion, the phonons' mean energy is 19 meV, and so the Huang–Rhys factor is 15. That makes the band 0.17 eV wide at half its height in the cold, and 0.30 eV at 300 K. The two states' parabolas cross 0.06 eV up, which is the classical barrier to capture without light. Any error in DD-RSH-CAM's gap passes into these energies. This capture is at the level (0/−1), 0.20 eV above the valence-band top and 0.55 eV below the conduction-band bottom. That isn't among the levels above, since the state at a charge of 0 misses being stable by 0.08 eV where it comes nearest. In that state, with one unpaired electron and 58% of the atoms' spin on one Ge and three Se, it has 6 Se at 2.55 to 3.05 Å, where Bi had 6 Se at 2.85 to 3.08 Å."]}, "run_times": ["HSE06 single point, with a search for lower states, in our DFT code, 2 runs (50 atoms): 181 to 197 s each on 8 vCPUs (AMD EPYC, Intel Xeon).", "HSE06 relaxation, with a search for lower states, in our DFT code, 4 runs (50 atoms): 203 to 1,233 s each on 8 vCPUs (AMD EPYC, Intel Xeon).", "HSE06 band edges of the host in our DFT code (5 atoms): 5 s on 16 vCPUs (AMD EPYC).", "HSE06 relaxation of the host's own cell in our DFT code (5 atoms): 45 s on 8 vCPUs (Intel Xeon).", "HSE06 band edges of the host in our DFT code (5 atoms): 14 s on 8 vCPUs (AMD EPYC).", "DD-RSH-CAM single point, with a search for lower states, in our DFT code, 2 runs (50 atoms): 135 to 342 s each on 8 vCPUs (AMD EPYC).", "DD-RSH-CAM relaxation, with a search for lower states, in our DFT code, 4 runs (50 atoms): 187 to 1,060 s each on 8 vCPUs (AMD EPYC, Intel Xeon).", "DD-RSH-CAM band edges of the host in our DFT code, 2 runs (5 atoms): 8 to 17 s each on 16 vCPUs (AMD EPYC, Intel Xeon).", "DD-RSH-CAM relaxation of the host's own cell in our DFT code (5 atoms): 32 s on 8 vCPUs (AMD EPYC).", "HSE06 single point of a reference in our DFT code, 2 runs (2 atoms): 16 s each on 8 vCPUs (AMD EPYC).", "r²SCAN+rVV10 single point, with a search for lower states, in our DFT code, 3 runs (50 atoms): 134 to 155 s each on 8 vCPUs (Intel Xeon).", "r²SCAN+rVV10 single point of a reference in our DFT code, 2 runs (2 atoms): 3 to 14 s each on 8 vCPUs (AMD EPYC, Intel Xeon)."]}